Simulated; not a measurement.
{"material": "Pd(111) on W₂C(101) (ζ-Fe₂N structure)", "family": "metal films on conducting carbides and nitrides", "design": {"metal": "Pd(111)", "substrate": "W2C(101)"}, "interface": "Pd(111) on W₂C(101) (ζ-Fe₂N structure)", "metal_structure": "fcc", "model": "A clean film on a clean face, at 0 K. It is strained to a common cell with at least six of its atoms to a layer, and never to a smaller one or a multiple of that, even where the two lattices match, so it usually meets the face at many different sites. The work of adhesion is the work to part them, or twice the metal's surface energy if that is less. The contact angle follows from it by the Young–Dupré equation.", "method": "r²SCAN+rVV10 with PAW at 450 eV, in the DFT code. The learned potential PET-MAD searched for the face's reconstruction and the film's placing, and DFT relaxed the lowest that it found, with the ceramic's lower half held and the film's outer layers rigid. There is no dipole correction. Each material's crystal and surface energy, and an insulator's band edges, were calculated once beforehand, and aren't among this design's timed runs.", "check_against_measurements": {"summary": "The work of adhesion was compared with published wetting, mostly read at second hand (Samsonov 1980, Xiao 1996, Nicholas 1998, Frage 2002, and others). Nearly all is of liquid drops, whose works were divided by 0.78, the median ratio of the liquids' measured tensions to the calculated surface energies. Only six pairs on these crystals were scored, too few for a verdict. Changes between Ag, Cu, Co and Ni on TiN were 0.89 J/m² off, against 1.68 for predicting none. The one change of substrate was 2.7 J/m² off, against a single doubtful angle for Co on ZrN, so the least change is supported only for a change of metal. On TiN and TiC, Ag, Cu, Co and Sn came out 0.5 to 1.2 J/m² too high. Pairs that reacted in the laboratory or were disputed were left out, though some are allowed here, such as Co on TiC. The angle was not scored, and the height is unchecked. Those six are all on the rock salt structure. Two that were found later, Cu on Mo₂C and Ag on Ti₂SnC, were missed by 0.1 and 0.2 J/m². The second was calculated to wet fully, so its value is just twice silver's surface energy. The other structures are unchecked, as are films of Sb, Bi and compounds.", "properties": {"work of adhesion": {"bar": "missed, with an error in a change of 1.30 J/m² where at most 0.45 was allowed, on 4 independent changes where 8 were needed", "least_change_taken_as_resolved": "1.5 J/m²"}}}, "known_limit": "The work to part is the strained film's, while the metal's surface energy is the unstrained one. The contact angle, the cap on the work of adhesion and any interface energy therefore mix the two, and may be biased where the strain changes the film's area by over 5%, as it does in this cell. The size of that bias wasn't calculated.", "work_of_adhesion_J_per_m2": 3.78, "work_to_part_J_per_m2": 4.16, "work_to_part_before_sides_relax_J_per_m2": 4.76, "work_to_part_by_PET_MAD_J_per_m2": 3.59, "given_back_as_sides_relax_J_per_m2": {"film": 0.24, "ceramic": 0.37}, "contact_angle_degrees": 0, "metal_surface_energy_J_per_m2": 1.89, "ceramic_surface_energy_mean_of_both_faces_J_per_m2": 3.32, "first_layer_above_highest_ceramic_atom_angstrom": 1.91, "first_layer_to_nearest_ceramic_atom": {"Pd–W": {"least_angstrom": 2.49, "mean_angstrom": 2.64, "film_atoms": 14, "film_atoms_near_the_least": 14, "near_means_within_angstrom": 0.35}, "Pd–C": {"least_angstrom": 2.09, "mean_angstrom": 2.82, "film_atoms": 14, "film_atoms_near_the_least": 3, "near_means_within_angstrom": 0.35}}, "in_the_top_angstrom_of_a_cell_of_the_bare_face": "2 C and 4 W", "area_angstrom2": 85.1, "film_principal_strains": [-0.0368, -0.0382], "angle_as_laid_between_film_shortest_in_plane_bond_and_face_shortest_repeat_degrees": 10.9, "k_mesh": [4, 2, 1], "crystals": ["W₂C is indexed in Pbcn, with a = 4.710 Å, b = 6.064 Å, c = 5.195 Å, as DFT relaxed it. It started from the Materials Project's entry mp-2034, which PET-MAD relaxed first."], "structure_relaxed_by_PET_MAD": {"cell_angstrom": [[-7.013, 0.0, 0.0], [0.0, -12.129, 0.0], [0.0, 0.0, 29.172]], "elements": ["W", "W", "W", "W", "C", "C", "C", "C", "W", "W", "W", "W", "W", "W", "W", "W", "C", "C", "C", "C", "W", "W", "W", "W", "W", "W", "W", "W", "C", "C", "C", "C", "W", "W", "W", "W", "W", "W", "W", "W", "C", "C", "C", "C", "W", "W", "W", "W", "W", "W", "W", "W", "C", "C", "C", "C", "W", "W", "W", "W", "W", "W", "W", "W", "C", "C", "C", "C", "W", "W", "W", "W", "Pd", "Pd", "Pd", "Pd", "Pd", "Pd", "Pd", "Pd", "Pd", "Pd", "Pd", "Pd", "Pd", "Pd", "Pd", "Pd", "Pd", "Pd", "Pd", "Pd", "Pd", "Pd", "Pd", "Pd", "Pd", "Pd", "Pd", "Pd", "Pd", "Pd", "Pd", "Pd", "Pd", "Pd", "Pd", "Pd", "Pd", "Pd", "Pd", "Pd", "Pd", "Pd", "Pd", "Pd", "Pd", "Pd", "Pd", "Pd", "Pd", "Pd", "Pd", "Pd", "Pd", "Pd", "Pd", "Pd"], "positions_angstrom": [[-6.372, -3.797, 5.741], [-6.372, -9.861, 5.741], [-6.339, -0.765, 5.764], [-6.339, -6.83, 5.764], [-1.356, -0.767, 5.712], [-1.356, -6.831, 5.712], [-4.879, -2.286, 5.5], [-4.879, -8.351, 5.5], [-3.344, -0.906, 6.175], [-3.344, -6.97, 6.175], [-3.362, -3.673, 6.168], [-3.362, -9.738, 6.168], [-1.201, -2.298, 7.194], [-1.201, -8.362, 7.194], [-1.197, -5.322, 7.227], [-1.197, -11.386, 7.227], [-3.292, -5.315, 7.456], [-3.292, -11.38, 7.456], [-1.377, -3.821, 5.686], [-1.377, -9.886, 5.686], [-5.376, -5.303, 7.699], [-5.376, -11.367, 7.699], [-5.358, -2.315, 7.8], [-5.358, -8.379, 7.8], [-3.115, -3.803, 8.934], [-3.115, -9.867, 8.934], [-3.112, -0.756, 8.939], [-3.112, -6.82, 8.939], [-1.658, -2.296, 9.224], [-1.658, -8.361, 9.224], [-5.175, -0.734, 9.216], [-5.175, -6.798, 9.216], [-0.227, -0.745, 9.477], [-0.227, -6.809, 9.477], [-0.185, -3.777, 9.523], [-0.185, -9.842, 9.523], [-5.042, -2.308, 10.651], [-5.055, -8.366, 10.654], [-4.987, -5.33, 10.73], [-4.997, -11.409, 10.74], [-0.085, -5.325, 10.944], [-0.092, -11.41, 10.953], [-3.586, -3.771, 11.033], [-3.595, -9.842, 11.015], [-2.183, -5.319, 11.264], [-2.182, -11.386, 11.277], [-2.108, -2.285, 11.304], [-2.13, -8.338, 11.278], [-6.99, -3.775, 12.358], [-6.975, -9.854, 12.365], [-6.942, -0.735, 12.512], [-6.958, -6.795, 12.449], [-2.015, -0.778, 12.792], [-2.017, -6.803, 12.78], [-5.513, -2.3, 12.683], [-5.537, -8.351, 12.71], [-4.106, -0.733, 12.96], [-4.103, -6.821, 12.979], [-3.982, -3.752, 13.13], [-4.03, -9.808, 13.086], [-1.812, -2.349, 14.222], [-1.825, -8.471, 14.062], [-1.912, -5.232, 14.172], [-1.923, -11.29, 14.129], [-0.419, -3.828, 14.545], [-0.42, -9.905, 14.58], [-3.941, -5.366, 14.509], [-3.957, -11.391, 14.491], [-5.957, -5.327, 14.597], [-5.989, -11.394, 14.565], [-5.965, -2.401, 14.684], [-6.18, -8.25, 14.686], [-5.724, -6.732, 16.838], [-10.322, -5.806, 16.494], [-7.768, -4.947, 16.675], [-6.198, -9.306, 16.988], [-3.794, -8.4, 15.755], [-8.256, -7.501, 16.488], [-6.829, -11.892, 16.867], [-4.221, -10.988, 16.58], [-8.77, -10.071, 16.628], [-7.355, -14.46, 16.864], [-4.787, -13.56, 16.721], [-9.275, -12.758, 16.382], [-5.283, -16.16, 16.821], [-9.832, -15.332, 16.552], [-7.345, -6.381, 19.052], [-4.803, -5.51, 19.107], [-9.338, -4.646, 18.993], [-7.859, -8.958, 19.089], [-5.304, -8.099, 19.168], [-9.847, -7.238, 18.844], [-8.358, -11.559, 19.062], [-5.812, -10.73, 19.172], [-10.348, -9.818, 18.937], [-8.86, -14.161, 19.068], [-6.324, -13.317, 19.146], [-3.806, -12.424, 19.03], [-6.838, -15.92, 19.128], [-4.307, -15.032, 19.09], [-8.833, -6.085, 21.425], [-6.328, -5.219, 21.425], [-3.824, -4.352, 21.425], [-9.334, -8.684, 21.425], [-6.829, -7.818, 21.425], [-4.324, -6.951, 21.425], [-9.834, -11.283, 21.425], [-7.33, -10.417, 21.425], [-4.825, -9.55, 21.425], [-10.335, -13.882, 21.425], [-7.831, -13.016, 21.425], [-5.326, -12.149, 21.425], [-8.332, -15.615, 21.425], [-5.827, -14.748, 21.425], [-5.827, -6.662, 23.672], [-10.335, -5.796, 23.672], [-7.831, -4.93, 23.672], [-6.328, -9.262, 23.672], [-3.824, -8.395, 23.672], [-8.332, -7.529, 23.672], [-6.829, -11.861, 23.672], [-4.324, -10.994, 23.672], [-8.833, -10.128, 23.672], [-7.33, -14.46, 23.672], [-4.825, -13.593, 23.672], [-9.334, -12.727, 23.672], [-5.326, -16.192, 23.672], [-9.834, -15.326, 23.672]]}, "structure_relaxed_by_DFT": {"cell_angstrom": [[-7.013, 0.0, 0.0], [0.0, -12.129, 0.0], [0.0, 0.0, 29.172]], "elements": ["W", "W", "W", "W", "C", "C", "C", "C", "W", "W", "W", "W", "W", "W", "W", "W", "C", "C", "C", "C", "W", "W", "W", "W", "W", "W", "W", "W", "C", "C", "C", "C", "W", "W", "W", "W", "W", "W", "W", "W", "C", "C", "C", "C", "W", "W", "W", "W", "W", "W", "W", "W", "C", "C", "C", "C", "W", "W", "W", "W", "W", "W", "W", "W", "C", "C", "C", "C", "W", "W", "W", "W", "Pd", "Pd", "Pd", "Pd", "Pd", "Pd", "Pd", "Pd", "Pd", "Pd", "Pd", "Pd", "Pd", "Pd", "Pd", "Pd", "Pd", "Pd", "Pd", "Pd", "Pd", "Pd", "Pd", "Pd", "Pd", "Pd", "Pd", "Pd", "Pd", "Pd", "Pd", "Pd", "Pd", "Pd", "Pd", "Pd", "Pd", "Pd", "Pd", "Pd", "Pd", "Pd", "Pd", "Pd", "Pd", "Pd", "Pd", "Pd", "Pd", "Pd", "Pd", "Pd", "Pd", "Pd", "Pd", "Pd"], "positions_angstrom": [[-6.372, -3.797, 5.741], [-6.372, -9.861, 5.741], [-6.339, -0.765, 5.764], [-6.339, -6.83, 5.764], [-1.356, -0.767, 5.712], [-1.356, -6.831, 5.712], [-4.879, -2.286, 5.5], [-4.879, -8.351, 5.5], [-3.344, -0.906, 6.175], [-3.344, -6.97, 6.175], [-3.362, -3.673, 6.168], [-3.362, -9.738, 6.168], [-1.201, -2.298, 7.194], [-1.201, -8.362, 7.194], [-1.197, -5.322, 7.227], [-1.197, -11.386, 7.227], [-3.292, -5.315, 7.456], [-3.292, -11.38, 7.456], [-1.377, -3.821, 5.686], [-1.377, -9.886, 5.686], [-5.376, -5.303, 7.699], [-5.376, -11.367, 7.699], [-5.358, -2.315, 7.8], [-5.358, -8.379, 7.8], [-3.115, -3.803, 8.934], [-3.115, -9.867, 8.934], [-3.112, -0.756, 8.939], [-3.112, -6.82, 8.939], [-1.658, -2.296, 9.224], [-1.658, -8.361, 9.224], [-5.175, -0.734, 9.216], [-5.175, -6.798, 9.216], [-0.227, -0.745, 9.477], [-0.227, -6.809, 9.477], [-0.185, -3.777, 9.523], [-0.185, -9.842, 9.523], [-5.021, -2.324, 10.635], [-5.032, -8.379, 10.642], [-4.977, -5.335, 10.728], [-4.982, -11.4, 10.735], [-0.068, -5.322, 10.941], [-0.073, -11.404, 10.946], [-3.562, -3.779, 11.053], [-3.574, -9.846, 11.039], [-2.16, -5.329, 11.243], [-2.162, -11.39, 11.258], [-2.102, -2.269, 11.286], [-2.124, -8.332, 11.272], [-6.991, -3.741, 12.335], [-6.99, -9.82, 12.332], [-6.934, -0.714, 12.49], [-6.947, -6.77, 12.456], [-1.998, -0.765, 12.776], [-1.994, -6.798, 12.77], [-5.512, -2.271, 12.642], [-5.531, -8.33, 12.652], [-4.091, -0.702, 12.929], [-4.087, -6.782, 12.94], [-3.969, -3.687, 13.114], [-4.024, -9.764, 13.106], [-1.767, -2.342, 14.186], [-1.815, -8.459, 14.066], [-1.878, -5.215, 14.142], [-1.899, -11.275, 14.113], [-0.372, -3.83, 14.538], [-0.39, -9.889, 14.548], [-3.9, -5.354, 14.465], [-3.929, -11.408, 14.476], [-5.914, -5.321, 14.562], [-5.969, -11.386, 14.522], [-5.932, -2.398, 14.664], [-6.094, -8.308, 14.651], [-5.724, -6.706, 16.765], [-10.316, -5.779, 16.42], [-7.762, -4.904, 16.616], [-6.208, -9.285, 16.958], [-3.749, -8.379, 15.854], [-8.229, -7.468, 16.402], [-6.814, -11.862, 16.817], [-4.194, -10.961, 16.534], [-8.743, -10.052, 16.579], [-7.343, -14.434, 16.808], [-4.77, -13.531, 16.674], [-9.251, -12.738, 16.35], [-5.277, -16.137, 16.8], [-9.828, -15.308, 16.448], [-7.342, -6.374, 18.992], [-4.794, -5.505, 19.044], [-9.332, -4.632, 18.926], [-7.854, -8.943, 19.043], [-5.283, -8.088, 19.106], [-9.837, -7.233, 18.711], [-8.35, -11.539, 19.004], [-5.795, -10.72, 19.115], [-10.337, -9.804, 18.885], [-8.856, -14.144, 19.001], [-6.315, -13.305, 19.082], [-3.798, -12.409, 18.974], [-6.838, -15.91, 19.069], [-4.303, -15.015, 19.031], [-8.823, -6.094, 21.357], [-6.319, -5.228, 21.357], [-3.814, -4.362, 21.357], [-9.324, -8.694, 21.357], [-6.82, -7.827, 21.357], [-4.315, -6.961, 21.357], [-9.825, -11.292, 21.357], [-7.32, -10.426, 21.357], [-4.816, -9.56, 21.357], [-10.326, -13.892, 21.357], [-7.821, -13.025, 21.357], [-5.317, -12.159, 21.357], [-8.322, -15.624, 21.357], [-5.818, -14.758, 21.357], [-5.818, -6.672, 23.604], [-10.326, -5.806, 23.604], [-7.821, -4.939, 23.604], [-6.319, -9.271, 23.604], [-3.814, -8.405, 23.604], [-8.322, -7.538, 23.604], [-6.82, -11.87, 23.604], [-4.315, -11.004, 23.604], [-8.823, -10.137, 23.604], [-7.32, -14.469, 23.604], [-4.816, -13.603, 23.604], [-9.324, -12.736, 23.604], [-5.317, -16.202, 23.604], [-9.825, -15.335, 23.604]]}, "work_of_adhesion_is_capped": "The calculated work to part is larger than the metal's own work of cohesion, so the work of adhesion is the latter. The work to part is the interface's, and a margin of under about 0.1 J/m² doesn't settle which would break first.", "run_times": ["search of a film's placings with PET-MAD (128 atoms): 136 s on 16 vCPUs (AMD EPYC).", "r²SCAN+rVV10 relaxation of a slab, 5 runs (56 to 128 atoms): 49 to 554 s each on 16 vCPUs (AMD EPYC)."]}